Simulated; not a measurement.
{"series": "added X (1.4 per nm², or 1/3 for each (1×1) cell of the unreconstructed face), on bare InP(110)", "what_changes": "the halogen X", "about": "These values are gathered from the members' own records, and the series may have further members that aren't given here. A pair of members is compared in the methods that have both. The methods disagree on it if two put it in opposite orders, each by more than any stated margin, and it's otherwise too close to tell if one is within that margin. Signs are counted likewise. A percentage is null where the mean size is within the margin. Agreement between methods doesn't show that they're right.", "quantities": [{"quantity": "the mean energy of 1/2 X₂(g) → X(surface), in eV", "methods_and_checks": ["r²SCAN+rVV10, on the lowest structures that a search on learned potentials and DFT's relaxations found. A mean or a change counts from the starting surface. RPBE, rev-vdW-DF2 and HSE06 are single points on the r²SCAN+rVV10 structures and lattice, and of those only rev-vdW-DF2 has dispersion. The cell keeps the untreated lattice, so a modified layer can be strained. Energies have no zero-point, thermal or spin–orbit terms, and none is a barrier. Against measurements, r²SCAN+rVV10 overbound atoms on metals by a mean 12% of their bonds (28% for halogens), where RPBE erred by 5%, and its shifts of levels were off by 38%. Both missed our marks. No binding energy was checked on a semiconductor."], "members": [{"member": "F", "note": "Back bonds broken in the cell: 4. Added atoms that lie beneath a neighbour: 0. Atoms other than H, N, O, S and halogens that lie over 1.2 Å from the starting places that they best match: 1 In (up to 3.4 Å; 1 lifted by over 1.5 Å, and at most 1.6) and 1 P (up to 3.1 Å). New bonds among the surface's own atoms: 1 In–In, 2 P–P and 1 In–P.", "r²SCAN+rVV10": -3.19, "RPBE": -2.9, "rev-vdW-DF2": -3.09, "HSE06": -3.02}, {"member": "Cl", "note": "Back bonds broken in the cell: 4. Added atoms that lie beneath a neighbour: 0. Atoms other than H, N, O, S and halogens that lie over 1.2 Å from the starting places that they best match: 1 In (up to 3.4 Å; 1 lifted by over 1.5 Å, and at most 1.7) and 1 P (up to 3.1 Å). New bonds among the surface's own atoms: 1 In–In, 2 P–P and 1 In–P.", "r²SCAN+rVV10": -1.79, "RPBE": -1.45, "rev-vdW-DF2": -1.69, "HSE06": -1.56}, {"member": "Br", "note": "Back bonds broken in the cell: 4. Added atoms that lie beneath a neighbour: 0. Atoms other than H, N, O, S and halogens that lie over 1.2 Å from the starting places that they best match: 1 In (up to 3.4 Å; 1 lifted by over 1.5 Å, and at most 1.7) and 1 P (up to 3.1 Å). New bonds among the surface's own atoms: 1 In–In, 2 P–P and 1 In–P.", "r²SCAN+rVV10": -1.55, "RPBE": -1.19, "rev-vdW-DF2": -1.46, "HSE06": -1.32}, {"member": "I", "note": "The added atoms lie on the surface, and break none of its back bonds.", "r²SCAN+rVV10": -1.19, "RPBE": -0.71, "rev-vdW-DF2": -1.09, "HSE06": -0.93}], "agreement": {"margin": 0.03, "all methods": {"on_each_member's_sign": {"agree": 4, "disagree": 0}, "on_each_pair's_order": {"agree": 6, "disagree": 0}}, "RPBE against r²SCAN+rVV10": {"on_each_member's_sign": {"agree": 4, "disagree": 0}, "on_each_pair's_order": {"agree": 6, "disagree": 0}, "mean_difference": 0.368, "mean_absolute_difference_as_percent_of_the_mean_size": 19.0, "mean_absolute_difference_in_changes_between_members_as_percent_of_their_mean_size": 9.5}, "rev-vdW-DF2 against r²SCAN+rVV10": {"on_each_member's_sign": {"agree": 4, "disagree": 0}, "on_each_pair's_order": {"agree": 6, "disagree": 0}, "mean_difference": 0.0975, "mean_absolute_difference_as_percent_of_the_mean_size": 5.1, "mean_absolute_difference_in_changes_between_members_as_percent_of_their_mean_size": 0.5}, "HSE06 against r²SCAN+rVV10": {"on_each_member's_sign": {"agree": 4, "disagree": 0}, "on_each_pair's_order": {"agree": 6, "disagree": 0}, "mean_difference": 0.222, "mean_absolute_difference_as_percent_of_the_mean_size": 11.5, "mean_absolute_difference_in_changes_between_members_as_percent_of_their_mean_size": 4.3}}}, {"quantity": "the rise of the vacuum level over the slab's inside, in eV", "methods_and_checks": [{"for": ["F", "Cl", "Br"], "about": "r²SCAN+rVV10, on the lowest structures that a search on learned potentials and DFT's relaxations found. A mean or a change counts from the starting surface. RPBE, rev-vdW-DF2 and HSE06 are single points on the r²SCAN+rVV10 structures and lattice, and of those only rev-vdW-DF2 has dispersion. The cell keeps the untreated lattice, so a modified layer can be strained. Energies have no zero-point, thermal or spin–orbit terms, and none is a barrier. Against measurements, r²SCAN+rVV10 overbound atoms on metals by a mean 12% of their bonds (28% for halogens), where RPBE erred by 5%, and its shifts of levels were off by 38%. Both missed our marks. No binding energy was checked on a semiconductor. A rebuilt layer's shift of levels depends on the structure that its search ended in, which all the methods share. In 76 such layers a second search moved it by a mean 22% (0.24 eV) in r²SCAN+rVV10, and by up to 2 eV, with a change of sign. It moved 78 plain overlayers' shifts by a mean 4%, and seven of those by 0.05 to 0.5 eV."}, {"for": ["I"], "about": "r²SCAN+rVV10, on the lowest structures that a search on learned potentials and DFT's relaxations found. A mean or a change counts from the starting surface. RPBE, rev-vdW-DF2 and HSE06 are single points on the r²SCAN+rVV10 structures and lattice, and of those only rev-vdW-DF2 has dispersion. The cell keeps the untreated lattice, so a modified layer can be strained. Energies have no zero-point, thermal or spin–orbit terms, and none is a barrier. Against measurements, r²SCAN+rVV10 overbound atoms on metals by a mean 12% of their bonds (28% for halogens), where RPBE erred by 5%, and its shifts of levels were off by 38%. Both missed our marks. No binding energy was checked on a semiconductor."}], "members": [{"member": "F", "r²SCAN+rVV10": 0.63, "RPBE": 0.62, "rev-vdW-DF2": 0.64, "HSE06": 0.66}, {"member": "Cl", "r²SCAN+rVV10": 0.57, "RPBE": 0.58, "rev-vdW-DF2": 0.58, "HSE06": 0.6}, {"member": "Br", "r²SCAN+rVV10": 0.5, "RPBE": 0.5, "rev-vdW-DF2": 0.49, "HSE06": 0.53}, {"member": "I", "r²SCAN+rVV10": 0.31, "RPBE": 0.32, "rev-vdW-DF2": 0.3, "HSE06": 0.35}], "agreement": {"margin": 0.03, "all methods": {"on_each_member's_sign": {"agree": 4, "disagree": 0}, "on_each_pair's_order": {"agree": 6, "disagree": 0}}, "RPBE against r²SCAN+rVV10": {"on_each_member's_sign": {"agree": 4, "disagree": 0}, "on_each_pair's_order": {"agree": 6, "disagree": 0}, "mean_difference": 0.0025, "mean_absolute_difference_as_percent_of_the_mean_size": 1.5, "mean_absolute_difference_in_changes_between_members_as_percent_of_their_mean_size": 6.8}, "rev-vdW-DF2 against r²SCAN+rVV10": {"on_each_member's_sign": {"agree": 4, "disagree": 0}, "on_each_pair's_order": {"agree": 6, "disagree": 0}, "mean_difference": 0.0, "mean_absolute_difference_as_percent_of_the_mean_size": 2.0, "mean_absolute_difference_in_changes_between_members_as_percent_of_their_mean_size": 7.8}, "HSE06 against r²SCAN+rVV10": {"on_each_member's_sign": {"agree": 4, "disagree": 0}, "on_each_pair's_order": {"agree": 6, "disagree": 0}, "mean_difference": 0.0325, "mean_absolute_difference_as_percent_of_the_mean_size": 6.5, "mean_absolute_difference_in_changes_between_members_as_percent_of_their_mean_size": 2.9}}}, {"quantity": "the energy to take off InX(g), in eV", "methods_and_checks": ["r²SCAN+rVV10. Each value is one local removal from the lowest structure that a search found, with ligands from within 5 Å. What stays behind was only relaxed, so a value is an upper bound, and can jump by several eV between members with the atom that was within reach and how well its hole heals. All the methods share those structures, so their agreement doesn't make such a jump a trend in etching. None has been checked against a measurement. RPBE, rev-vdW-DF2 and HSE06 are single points on the r²SCAN+rVV10 structures and lattice, and of those only rev-vdW-DF2 has dispersion. The cell keeps the untreated lattice, so a modified layer can be strained. Energies have no zero-point, thermal or spin–orbit terms, and none is a barrier."], "members": [{"member": "F", "note": "Bonds cut: 2 In–P and 1 In–F. It had 1 of its 1 ligand already.", "r²SCAN+rVV10": 2.94, "RPBE": 1.85, "rev-vdW-DF2": 2.28, "HSE06": 2.62}, {"member": "Cl", "note": "Bonds cut: 2 In–P and 1 In–Cl. It had 1 of its 1 ligand already.", "r²SCAN+rVV10": 2.81, "RPBE": 1.73, "rev-vdW-DF2": 2.23, "HSE06": 2.46}, {"member": "Br", "note": "Bonds cut: 2 In–P and 1 In–Br. It had 1 of its 1 ligand already. For this product no atom was tried with its neighbours' ligands, which could cost less.", "r²SCAN+rVV10": 2.83, "RPBE": 1.73, "rev-vdW-DF2": 2.26, "HSE06": 2.46}, {"member": "I", "note": "Bonds cut: 4 In–P and 1 P–I. It had none of its 1 ligand, and took 1 from other atoms.", "r²SCAN+rVV10": 2.66, "RPBE": 1.27, "rev-vdW-DF2": 1.99, "HSE06": 2.16}], "agreement": {"margin": 0.03, "all methods": {"on_each_member's_sign": {"agree": 4, "disagree": 0}, "on_each_pair's_order": {"agree": 4, "disagree": 0, "too_close_to_tell": 2}}, "RPBE against r²SCAN+rVV10": {"on_each_member's_sign": {"agree": 4, "disagree": 0}, "on_each_pair's_order": {"agree": 5, "disagree": 0, "too_close_to_tell": 1}, "mean_difference": -1.17, "mean_absolute_difference_as_percent_of_the_mean_size": 41.5, "mean_absolute_difference_in_changes_between_members_as_percent_of_their_mean_size": 109.3}, "rev-vdW-DF2 against r²SCAN+rVV10": {"on_each_member's_sign": {"agree": 4, "disagree": 0}, "on_each_pair's_order": {"agree": 4, "disagree": 0, "too_close_to_tell": 2}, "mean_difference": -0.62, "mean_absolute_difference_as_percent_of_the_mean_size": 22.1, "mean_absolute_difference_in_changes_between_members_as_percent_of_their_mean_size": 44.2}, "HSE06 against r²SCAN+rVV10": {"on_each_member's_sign": {"agree": 4, "disagree": 0}, "on_each_pair's_order": {"agree": 5, "disagree": 0, "too_close_to_tell": 1}, "mean_difference": -0.385, "mean_absolute_difference_as_percent_of_the_mean_size": 13.7, "mean_absolute_difference_in_changes_between_members_as_percent_of_their_mean_size": 65.1}}}]}